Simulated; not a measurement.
{"series": "Al0.75Sc0.25N with n Zn on cation sites and n Si on cation sites, in a cell of 48 formula units, stress-free", "what_changes": "the number n", "about": "These values are gathered from the members' own records, and the series may have further members that aren't given here. A pair of members is compared in the methods that have both. The methods disagree on it if two put it in opposite orders, each by more than any stated margin, and it's otherwise too close to tell if one is within that margin. Signs are counted likewise. A percentage is null where the mean size is within the margin. Agreement between methods doesn't show that they're right.", "quantities": [{"quantity": "the rock salt phase's energy over the wurtzite phase's, in meV per formula unit", "methods_and_checks": ["DFT, from structures that the learned potential PET-MAD proposed. Each semilocal functional has its own relaxations, and any other method is a single point on those of r²SCAN+rVV10. Rock salt's cations are always quasi-random. The nearest checks against measurements follow, for r²SCAN+rVV10. The dopant's share past which rock salt is lower than wurtzite, against where it first appears in films: 33% off on 4 values (mark 25%). This missed our marks. It's 49% against 35 to 40% in AlScN, 37% against 58% in ZnMgO, and 19% against 30% in AlCrN."], "members": [{"member": "n = 0 (Al36Sc12N48)", "r²SCAN+rVV10": 157.7, "r²SCAN": 202.4, "PBEsol": 74.5, "LDA": 53.4, "HSE06": 160.3}, {"member": "n = 1 (Al34Sc12SiZnN48)", "r²SCAN+rVV10": 178.8, "r²SCAN": 223.7, "PBEsol": 95.3, "LDA": 74.7, "HSE06": 182.5}, {"member": "n = 2 (Al32Sc12Si2Zn2N48)", "r²SCAN+rVV10": 202.2, "r²SCAN": 247.4, "PBEsol": 118.2, "LDA": 98.0, "HSE06": 207.2}, {"member": "n = 4 (Al28Sc12Si4Zn4N48)", "r²SCAN+rVV10": 251.4, "r²SCAN": 296.8, "PBEsol": 166.6, "LDA": 147.8, "HSE06": 259.5}], "agreement": {"margin": 2.0, "all methods": {"on_each_member's_sign": {"agree": 4, "disagree": 0}, "on_each_pair's_order": {"agree": 6, "disagree": 0}}, "r²SCAN against r²SCAN+rVV10": {"on_each_member's_sign": {"agree": 4, "disagree": 0}, "on_each_pair's_order": {"agree": 6, "disagree": 0}, "mean_difference": 45.1, "mean_absolute_difference_as_percent_of_the_mean_size": 22.8, "mean_absolute_difference_in_changes_between_members_as_percent_of_their_mean_size": 0.8}, "PBEsol against r²SCAN+rVV10": {"on_each_member's_sign": {"agree": 4, "disagree": 0}, "on_each_pair's_order": {"agree": 6, "disagree": 0}, "mean_difference": -83.9, "mean_absolute_difference_as_percent_of_the_mean_size": 42.5, "mean_absolute_difference_in_changes_between_members_as_percent_of_their_mean_size": 1.7}, "LDA against r²SCAN+rVV10": {"on_each_member's_sign": {"agree": 4, "disagree": 0}, "on_each_pair's_order": {"agree": 6, "disagree": 0}, "mean_difference": -104.0, "mean_absolute_difference_as_percent_of_the_mean_size": 52.7, "mean_absolute_difference_in_changes_between_members_as_percent_of_their_mean_size": 0.7}, "HSE06 against r²SCAN+rVV10": {"on_each_member's_sign": {"agree": 4, "disagree": 0}, "on_each_pair's_order": {"agree": 6, "disagree": 0}, "mean_difference": 4.85, "mean_absolute_difference_as_percent_of_the_mean_size": 2.5, "mean_absolute_difference_in_changes_between_members_as_percent_of_their_mean_size": 5.8}}}, {"quantity": "the wurtzite phase's gap, in eV", "methods_and_checks": ["DFT, from structures that the learned potential PET-MAD proposed. Each semilocal functional has its own relaxations, and any other method is a single point on those of r²SCAN+rVV10. The gap counts a defect's level. The nearest checks against measurements follow. The HSE06 gap, against AlScN, AlBN, AlYN and ZnMgO films: 12% off on 13 values (mark 10%); the changes are 39% off; 7 of 8 go the right way. This missed our marks."], "members": [{"member": "n = 0 (Al36Sc12N48)", "r²SCAN+rVV10": 3.93, "r²SCAN": 3.97, "PBEsol": 3.43, "LDA": 3.4, "HSE06": 4.81}, {"member": "n = 1 (Al34Sc12SiZnN48)", "r²SCAN+rVV10": 3.68, "r²SCAN": 3.7, "PBEsol": 3.24, "LDA": 3.21, "HSE06": 4.6}, {"member": "n = 2 (Al32Sc12Si2Zn2N48)", "r²SCAN+rVV10": 3.31, "r²SCAN": 3.34, "PBEsol": 2.89, "LDA": 2.87, "HSE06": 4.23}, {"member": "n = 4 (Al28Sc12Si4Zn4N48)", "r²SCAN+rVV10": 2.82, "r²SCAN": 2.84, "PBEsol": 2.46, "LDA": 2.42, "HSE06": 3.78}], "agreement": {"margin": 0.03, "all methods": {"on_each_member's_sign": {"agree": 4, "disagree": 0}, "on_each_pair's_order": {"agree": 6, "disagree": 0}}, "r²SCAN against r²SCAN+rVV10": {"on_each_member's_sign": {"agree": 4, "disagree": 0}, "on_each_pair's_order": {"agree": 6, "disagree": 0}, "mean_difference": 0.0275, "mean_absolute_difference_as_percent_of_the_mean_size": 0.8, "mean_absolute_difference_in_changes_between_members_as_percent_of_their_mean_size": 1.9}, "PBEsol against r²SCAN+rVV10": {"on_each_member's_sign": {"agree": 4, "disagree": 0}, "on_each_pair's_order": {"agree": 6, "disagree": 0}, "mean_difference": -0.43, "mean_absolute_difference_as_percent_of_the_mean_size": 12.5, "mean_absolute_difference_in_changes_between_members_as_percent_of_their_mean_size": 11.9}, "LDA against r²SCAN+rVV10": {"on_each_member's_sign": {"agree": 4, "disagree": 0}, "on_each_pair's_order": {"agree": 6, "disagree": 0}, "mean_difference": -0.46, "mean_absolute_difference_as_percent_of_the_mean_size": 13.4, "mean_absolute_difference_in_changes_between_members_as_percent_of_their_mean_size": 11.4}, "HSE06 against r²SCAN+rVV10": {"on_each_member's_sign": {"agree": 4, "disagree": 0}, "on_each_pair's_order": {"agree": 6, "disagree": 0}, "mean_difference": 0.92, "mean_absolute_difference_as_percent_of_the_mean_size": 26.8, "mean_absolute_difference_in_changes_between_members_as_percent_of_their_mean_size": 6.5}}}, {"quantity": "the barrier to uniform reversal by the layered hexagonal structure, in meV per formula unit", "methods_and_checks": ["DFT, from structures that the learned potential PET-MAD proposed. Each semilocal functional has its own relaxations, and any other method is a single point on those of r²SCAN+rVV10. A barrier is its top over the starting state, so it leaves out the larger climb from any lower structure on the way. Barriers have no measured values. The nearest checks against measurements follow, for r²SCAN+rVV10. The steepest slope of a uniform reversal's energy against its polarisation, in stress-free cells, against alloy films' coercive fields: 4.0 times as large on 9 values (mark 50%). This missed our marks. In clamped AlScN it's 6 times. Films switch by nuclei and moving walls. That slope's relative changes, against those of coercive fields: the changes are 39% off; 12 of 14 go the right way. This met our marks."], "members": [{"member": "n = 0 (Al36Sc12N48)", "r²SCAN+rVV10": 117.4, "r²SCAN": 126.8, "PBEsol": 85.4, "LDA": 79.8, "HSE06": 115.3}, {"member": "n = 1 (Al34Sc12SiZnN48)", "r²SCAN+rVV10": 127.4, "r²SCAN": 137.1, "PBEsol": 93.8, "LDA": 88.0, "HSE06": 125.7}, {"member": "n = 2 (Al32Sc12Si2Zn2N48)", "r²SCAN+rVV10": 133.0, "r²SCAN": 142.9, "PBEsol": 98.6, "LDA": 92.7, "HSE06": 131.5}, {"member": "n = 4 (Al28Sc12Si4Zn4N48)", "r²SCAN+rVV10": 154.7, "r²SCAN": 164.9, "PBEsol": 117.7, "LDA": 112.0, "HSE06": 153.3}], "agreement": {"margin": 2.0, "all methods": {"on_each_member's_sign": {"agree": 4, "disagree": 0}, "on_each_pair's_order": {"agree": 6, "disagree": 0}}, "r²SCAN against r²SCAN+rVV10": {"on_each_member's_sign": {"agree": 4, "disagree": 0}, "on_each_pair's_order": {"agree": 6, "disagree": 0}, "mean_difference": 9.8, "mean_absolute_difference_as_percent_of_the_mean_size": 7.4, "mean_absolute_difference_in_changes_between_members_as_percent_of_their_mean_size": 2.2}, "PBEsol against r²SCAN+rVV10": {"on_each_member's_sign": {"agree": 4, "disagree": 0}, "on_each_pair's_order": {"agree": 6, "disagree": 0}, "mean_difference": -34.2, "mean_absolute_difference_as_percent_of_the_mean_size": 25.7, "mean_absolute_difference_in_changes_between_members_as_percent_of_their_mean_size": 13.4}, "LDA against r²SCAN+rVV10": {"on_each_member's_sign": {"agree": 4, "disagree": 0}, "on_each_pair's_order": {"agree": 6, "disagree": 0}, "mean_difference": -40.0, "mean_absolute_difference_as_percent_of_the_mean_size": 30.0, "mean_absolute_difference_in_changes_between_members_as_percent_of_their_mean_size": 13.8}, "HSE06 against r²SCAN+rVV10": {"on_each_member's_sign": {"agree": 4, "disagree": 0}, "on_each_pair's_order": {"agree": 6, "disagree": 0}, "mean_difference": -1.67, "mean_absolute_difference_as_percent_of_the_mean_size": 1.3, "mean_absolute_difference_in_changes_between_members_as_percent_of_their_mean_size": 2.0}}}, {"quantity": "the barrier on the lowest free path found, in meV per formula unit", "methods_and_checks": ["DFT, from structures that the learned potential PET-MAD proposed. Each semilocal functional has its own relaxations, and any other method is a single point on those of r²SCAN+rVV10. A barrier is its top over the starting state, so it leaves out the larger climb from any lower structure on the way. On a free path the rows of atoms needn't reverse in step, so its barrier depends on the cell's size. The main method is r²SCAN+rVV10. The other methods have only the saddle that is highest in the main one. Barriers have no measured values. The nearest checks against measurements follow, for r²SCAN+rVV10. The steepest slope of a uniform reversal's energy against its polarisation, in stress-free cells, against alloy films' coercive fields: 4.0 times as large on 9 values (mark 50%). This missed our marks. In clamped AlScN it's 6 times. Films switch by nuclei and moving walls. That slope's relative changes, against those of coercive fields: the changes are 39% off; 12 of 14 go the right way. This met our marks."], "members": [{"member": "n = 0 (Al36Sc12N48)", "r²SCAN+rVV10": 75.2, "r²SCAN": 73.2, "PBEsol": 71.4, "LDA": 73.4, "HSE06": 72.3}, {"member": "n = 1 (Al34Sc12SiZnN48)", "r²SCAN+rVV10": 75.2, "r²SCAN": 72.5, "PBEsol": 71.2, "LDA": 73.7, "HSE06": 71.5}, {"member": "n = 2 (Al32Sc12Si2Zn2N48)", "r²SCAN+rVV10": 77.2, "r²SCAN": 75.2, "PBEsol": 71.9, "LDA": 73.7, "HSE06": 74.0}, {"member": "n = 4 (Al28Sc12Si4Zn4N48)", "r²SCAN+rVV10": 69.1, "r²SCAN": 67.5, "PBEsol": 64.7, "LDA": 66.6, "HSE06": 67.1}], "agreement": {"margin": 2.0, "all methods": {"on_each_member's_sign": {"agree": 4, "disagree": 0}, "on_each_pair's_order": {"agree": 3, "disagree": 0, "too_close_to_tell": 3}}, "r²SCAN against r²SCAN+rVV10": {"on_each_member's_sign": {"agree": 4, "disagree": 0}, "on_each_pair's_order": {"agree": 3, "disagree": 0, "too_close_to_tell": 3}, "mean_difference": -2.07, "mean_absolute_difference_as_percent_of_the_mean_size": 2.8, "mean_absolute_difference_in_changes_between_members_as_percent_of_their_mean_size": 13.6}, "PBEsol against r²SCAN+rVV10": {"on_each_member's_sign": {"agree": 4, "disagree": 0}, "on_each_pair's_order": {"agree": 3, "disagree": 0, "too_close_to_tell": 3}, "mean_difference": -4.37, "mean_absolute_difference_as_percent_of_the_mean_size": 5.9, "mean_absolute_difference_in_changes_between_members_as_percent_of_their_mean_size": 20.2}, "LDA against r²SCAN+rVV10": {"on_each_member's_sign": {"agree": 4, "disagree": 0}, "on_each_pair's_order": {"agree": 3, "disagree": 0, "too_close_to_tell": 3}, "mean_difference": -2.32, "mean_absolute_difference_as_percent_of_the_mean_size": 3.1, "mean_absolute_difference_in_changes_between_members_as_percent_of_their_mean_size": 27.6}, "HSE06 against r²SCAN+rVV10": {"on_each_member's_sign": {"agree": 4, "disagree": 0}, "on_each_pair's_order": {"agree": 3, "disagree": 0, "too_close_to_tell": 3}, "mean_difference": -2.95, "mean_absolute_difference_as_percent_of_the_mean_size": 4.0, "mean_absolute_difference_in_changes_between_members_as_percent_of_their_mean_size": 22.2}}}, {"quantity": "the polarisation that reverses by the layered hexagonal structure, in μC/cm²", "methods_and_checks": ["DFT, from structures that the learned potential PET-MAD proposed. Each semilocal functional has its own relaxations, and any other method is a single point on those of r²SCAN+rVV10. The nearest checks against measurements follow, for r²SCAN+rVV10. The polarisation, against the remanent one of AlScN, AlBN, AlYN, AlGdN, GaScN and ZnMgO films: 7% off on 15 values (mark 10%); the changes are 37% off; 6 of 6 go the right way. This met our marks."], "members": [{"member": "n = 0 (Al36Sc12N48)", "r²SCAN+rVV10": 116.9, "r²SCAN": 117.3, "PBEsol": 115.6, "LDA": 116.6}, {"member": "n = 1 (Al34Sc12SiZnN48)", "r²SCAN+rVV10": 118.2, "r²SCAN": 118.5, "PBEsol": 117.0, "LDA": 118.1}, {"member": "n = 2 (Al32Sc12Si2Zn2N48)", "r²SCAN+rVV10": 117.5, "r²SCAN": 117.8, "PBEsol": 116.3, "LDA": 117.4}, {"member": "n = 4 (Al28Sc12Si4Zn4N48)", "r²SCAN+rVV10": 117.6, "r²SCAN": 117.8, "PBEsol": 116.6, "LDA": 117.7}], "agreement": {"margin": 0.3, "all methods": {"on_each_member's_sign": {"agree": 4, "disagree": 0}, "on_each_pair's_order": {"agree": 5, "disagree": 0, "too_close_to_tell": 1}}, "r²SCAN against r²SCAN+rVV10": {"on_each_member's_sign": {"agree": 4, "disagree": 0}, "on_each_pair's_order": {"agree": 5, "disagree": 0, "too_close_to_tell": 1}, "mean_difference": 0.3, "mean_absolute_difference_as_percent_of_the_mean_size": 0.3, "mean_absolute_difference_in_changes_between_members_as_percent_of_their_mean_size": 15.0}, "PBEsol against r²SCAN+rVV10": {"on_each_member's_sign": {"agree": 4, "disagree": 0}, "on_each_pair's_order": {"agree": 5, "disagree": 0, "too_close_to_tell": 1}, "mean_difference": -1.18, "mean_absolute_difference_as_percent_of_the_mean_size": 1.0, "mean_absolute_difference_in_changes_between_members_as_percent_of_their_mean_size": 22.5}, "LDA against r²SCAN+rVV10": {"on_each_member's_sign": {"agree": 4, "disagree": 0}, "on_each_pair's_order": {"agree": 5, "disagree": 0, "too_close_to_tell": 1}, "mean_difference": -0.1, "mean_absolute_difference_as_percent_of_the_mean_size": 0.1, "mean_absolute_difference_in_changes_between_members_as_percent_of_their_mean_size": 30.0}}}]}